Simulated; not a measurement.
{"material": "amorphous SiO₂/largely crystalline HfO₂ with an oxide layer of 50% Ag and 50% Dy", "family": "dipole layers between amorphous silica and largely crystalline hafnia", "design": {"dopant": "Ag", "codopant": "Dy", "share": 50}, "added_cations_1e14_per_cm2": {"Ag": 3.63, "Dy": 3.63}, "method": "Learned potentials made this structure. NEP89 quenched the two films, and PET-MAD relaxed them, and then, with every mass set to 25 u, melted the middle of the stack at 5000 K, held it at 3200 K for 4.5 ps, cooled it to 1400 K in 9 ps and then to 100 K, and relaxed it. r²SCAN in our DFT code at 500 eV (PAW, Γ point, dipole correction) then relaxed it for up to 12 steps, towards 0.12 eV/Å. Atoms tagged 0 stayed where the potentials put them, and those tagged 2 moved as one body. The undoped stacks' and crystalline oxides' values were calculated beforehand in our DFT code, with the same PAW files. A threshold shift is the vacuum step of a blank, which is the same stack with a layer of HfO₂, less this stack's. The learned potential is poor for open 4f shells, so it melted Y in place of Dy, and only the DFT relaxation tells the two apart. There Dy is trivalent, with its 4f electrons held in the core, so their levels are left out of the gap.", "check_against_measurements": "This method missed its check: for six elements, differences between mean shifts were 0.32 V off, where 0.25 was allowed and predicting no change gives 0.44. That supports a large change's direction, and not its size. The other quantities are unchecked. No measured shift was compared for Ag. Measured with Dy alone, in other stacks: about −0.25 V from a 1 nm cap, of which an unknown share reached the interface (Van Elshocht et al., Journal of Vacuum Science and Technology B 27, 209, 2009).", "limits": "There is no silicon channel, gate metal or fixed charge, and the layer was put at the interface by hand. The potentials have no explicit long-range electrostatics. PET-MAD's energies favour large dipoles more than r²SCAN's do, so it probably exaggerates differences between layers. The slab's free faces can set its gap. The melt's height is fixed by an assumed volume for each oxide, which the added thickness mostly repeats.", "note": "This is one small glass. Its step scatters from glass to glass by 0.6 to 1.2 V, depending on the layer, so only the mean of many is a prediction. A state's shares are as our DFT code divides it among the atoms, and another division would give other shares.", "caution": "Some of these results are doubtful; see the notes after them.", "zero_of_the_shifts": "The blank only adds HfO₂ to HfO₂, which should shift nothing, yet its vacuum step lies 0.26 ± 0.05 V from that of the stack with no layer, for an unknown cause. So the zero of these shifts is unsure by about that much, and those from the blank were mostly more negative than the measured ones.", "threshold_shift_of_all_cells_V": {"mean": -0.834, "standard_error": 0.084, "cells": 120, "mean_from_the_stack_with_no_layer": -0.566}, "r2SCAN": {"vacuum_step_hafnia_less_silica_eV": -1.213, "slab_gap_eV": 2.874, "highest_filled_state_shares": {"Si": 0.0, "O": 0.47, "Hf": 0.03, "Ag": 0.49, "Dy": 0.01}, "lowest_empty_state_shares": {"Si": 0.03, "O": 0.46, "Hf": 0.04, "Ag": 0.43, "Dy": 0.04}, "threshold_shift_V": -0.295, "largest_force_left_eV_per_angstrom": 0.077, "dopants": {"Ag": {"effective_coordination_number": 3.3, "oxygen_bond_angstrom": 2.365, "share_of_its_oxygens_on_Si": 0.54, "share_of_its_oxygens_on_Hf": 0.62}, "Dy": {"effective_coordination_number": 5.0, "oxygen_bond_angstrom": 2.224, "share_of_its_oxygens_on_Si": 0.42, "share_of_its_oxygens_on_Hf": 0.79}}, "Si_O_Si_bridges": 42, "oxygens_on_one_Si": 12, "O_O_bonds": 0}, "structure_from_the_learned_potentials": {"cell_angstrom": [10.5, 10.5, 29.0], "elements": "Si O O O O O O Si O Si O O Si O Si Si O O O O O O O Si O Si Si Si O Si O O Si O Si O O O Si Si O O O O O O Si Si O O O O O O Si Si O O O O O Si Si O O O O Si O Si O Si O Hf Hf O Hf Hf Hf O O Hf Hf O O Hf Hf O Hf O O O O O O O Hf O Hf Hf O O O Hf O O O O O O Hf O O Hf O O O Hf O O O Hf O O O Hf O Hf O O O O O O O Hf Hf O Hf Hf O O O O Ag O O O Ag O Dy O Ag O Dy O Dy O Ag Dy", "tags": "0001010101010001011001101010100111000001011010011110001100101100101111101222212122212212112121222111122122112211111112222221122111212121122121111111111111111111", "positions_angstrom": [[4.192, 7.309, 6.383], [10.113, 2.678, 7.059], [5.676, 0.878, 5.261], [4.183, 4.875, 12.181], [7.445, 2.252, 6.767], [3.809, 7.582, 12.579], [2.158, 2.069, 6.538], [3.336, 8.441, 11.259], [2.629, 6.923, 6.156], [1.25, 0.583, 14.756], [1.363, 6.406, 8.484], [2.165, 7.667, 10.491], [7.486, 5.762, 8.718], [6.693, 7.176, 8.604], [5.198, 10.013, 6.08], [8.753, 0.222, 9.974], [8.448, 8.192, 6.517], [7.632, 5.254, 10.222], [6.972, 3.783, 12.211], [10.499, 6.681, 6.116], [5.989, 3.708, 5.393], [3.882, 3.143, 10.194], [0.113, 6.078, 10.991], [3.377, 1.341, 7.333], [8.603, 6.032, 12.515], [1.363, 6.176, 6.856], [1.174, 0.31, 11.579], [5.959, 2.256, 6.143], [2.548, 9.867, 11.502], [1.162, 3.162, 7.219], [6.44, 9.789, 7.101], [0.518, 1.917, 15.352], [1.428, 6.313, 10.084], [10.311, 0.0, 10.626], [8.837, 1.728, 7.364], [5.156, 6.067, 6.024], [8.263, 9.516, 8.92], [6.666, 4.734, 7.763], [5.213, 7.354, 9.221], [0.581, 6.179, 15.304], [4.788, 8.552, 5.477], [4.254, 2.775, 16.195], [4.774, 5.821, 9.768], [4.737, 2.256, 7.243], [7.722, 0.546, 11.145], [1.644, 3.34, 8.775], [6.424, 5.077, 6.169], [4.188, 1.186, 15.674], [5.444, 0.93, 14.602], [2.851, 0.88, 14.795], [1.892, 6.883, 15.983], [8.926, 6.031, 8.034], [8.643, 1.626, 8.971], [3.774, 10.405, 6.749], [4.724, 6.236, 12.919], [7.313, 5.32, 11.85], [4.245, 7.67, 7.981], [7.83, 5.786, 5.669], [4.723, 8.455, 10.337], [1.404, 4.589, 6.533], [0.47, 6.387, 13.678], [10.155, 5.603, 12.497], [8.938, 6.659, 6.524], [8.978, 0.225, 6.751], [0.814, 0.388, 13.161], [2.813, 1.052, 8.831], [2.325, 5.063, 10.492], [2.497, 2.353, 9.771], [1.653, 1.797, 11.037], [3.882, 4.738, 10.609], [10.181, 3.992, 12.78], [8.029, 9.513, 7.309], [7.924, 1.585, 19.935], [9.623, 1.672, 23.312], [4.376, 9.506, 22.211], [0.877, 8.067, 23.736], [6.124, 1.671, 23.313], [8.21, 2.997, 18.508], [9.623, 6.922, 23.311], [4.375, 9.798, 20.008], [2.625, 8.389, 21.919], [7.873, 9.509, 22.214], [2.625, 6.919, 23.308], [4.407, 4.627, 19.915], [0.871, 5.626, 23.678], [0.874, 4.255, 22.21], [9.792, 5.739, 19.599], [7.869, 5.628, 23.685], [2.666, 0.406, 19.551], [0.89, 10.094, 20.165], [7.875, 2.821, 23.738], [4.539, 8.1, 16.241], [6.125, 3.141, 21.923], [3.61, 7.02, 18.541], [7.876, 8.07, 23.739], [4.374, 8.067, 23.737], [7.873, 4.258, 22.213], [4.211, 0.36, 17.06], [7.69, 8.606, 18.236], [6.072, 0.811, 19.658], [2.361, 1.99, 18.347], [2.624, 3.139, 21.918], [4.372, 2.818, 23.737], [4.446, 8.9, 17.982], [7.87, 0.379, 23.687], [9.612, 0.42, 21.727], [6.177, 6.434, 12.202], [8.185, 6.717, 18.822], [0.877, 2.817, 23.736], [2.62, 0.415, 21.726], [2.508, 5.734, 19.502], [5.982, 5.21, 17.579], [0.804, 6.9, 18.941], [4.164, 3.06, 18.304], [8.678, 2.673, 16.581], [0.896, 9.779, 15.666], [8.392, 1.671, 13.871], [0.875, 9.505, 22.21], [9.623, 8.393, 21.923], [6.12, 0.418, 21.727], [0.871, 0.376, 23.68], [4.374, 4.256, 22.21], [2.621, 5.664, 21.726], [9.664, 9.363, 18.073], [8.015, 4.592, 14.835], [6.125, 6.919, 23.312], [6.118, 5.668, 21.725], [6.174, 5.83, 19.452], [2.708, 4.553, 17.848], [0.88, 4.499, 20.096], [4.375, 0.376, 23.682], [7.915, 9.586, 20.123], [6.125, 8.392, 21.923], [4.294, 1.793, 19.887], [9.612, 5.668, 21.726], [9.395, 3.162, 14.617], [9.575, 0.277, 19.644], [9.624, 3.143, 21.923], [2.624, 1.67, 23.31], [0.832, 8.475, 17.156], [4.374, 5.625, 23.681], [7.412, 7.981, 16.396], [7.805, 4.494, 20.025], [10.048, 1.957, 18.72], [6.022, 3.746, 15.166], [6.354, 10.121, 18.041], [0.383, 4.594, 15.582], [4.808, 5.874, 14.46], [7.306, 0.968, 16.177], [5.946, 7.754, 19.028], [0.779, 3.149, 17.319], [9.523, 4.585, 18.016], [9.355, 2.986, 10.912], [6.185, 2.495, 18.349], [8.056, 5.934, 16.47], [2.377, 9.369, 18.158], [3.956, 6.091, 16.413], [9.986, 7.05, 16.164], [6.109, 9.225, 15.092], [6.729, 1.687, 12.71]]}, "structure_after_r2SCAN": {"cell_angstrom": [10.5, 10.5, 29.0], "elements": "Si O O O O O O Si O Si O O Si O Si Si O O O O O O O Si O Si Si Si O Si O O Si O Si O O O Si Si O O O O O O Si Si O O O O O O Si Si O O O O O Si Si O O O O Si O Si O Si O Hf Hf O Hf Hf Hf O O Hf Hf O O Hf Hf O Hf O O O O O O O Hf O Hf Hf O O O Hf O O O O O O Hf O O Hf O O O Hf O O O Hf O O O Hf O Hf O O O O O O O Hf Hf O Hf Hf O O O O Ag O O O Ag O Dy O Ag O Dy O Dy O Ag Dy", "tags": "0001010101010001011001101010100111000001011010011110001100101100101111101222212122212212112121222111122122112211111112222221122111212121122121111111111111111111", "positions_angstrom": [[4.192, 7.309, 6.383], [10.113, 2.678, 7.059], [5.676, 0.878, 5.261], [4.17, 5.004, 12.189], [7.445, 2.252, 6.767], [3.85, 7.709, 12.53], [2.158, 2.069, 6.538], [3.375, 8.535, 11.197], [2.629, 6.923, 6.156], [1.354, 0.832, 14.604], [1.363, 6.406, 8.484], [2.243, 7.728, 10.417], [7.486, 5.762, 8.718], [6.693, 7.176, 8.604], [5.198, 10.013, 6.08], [8.756, 0.22, 9.965], [8.448, 8.192, 6.517], [7.677, 5.194, 10.184], [6.938, 3.937, 12.242], [10.499, 6.681, 6.116], [5.989, 3.708, 5.393], [3.86, 3.205, 10.204], [0.047, 6.316, 10.838], [3.377, 1.341, 7.333], [8.578, 6.246, 12.385], [1.363, 6.176, 6.856], [1.177, 0.364, 11.512], [5.959, 2.256, 6.143], [2.564, 9.943, 11.438], [1.162, 3.162, 7.219], [6.44, 9.789, 7.101], [0.643, 2.178, 15.19], [1.445, 6.399, 10.064], [10.327, 0.021, 10.573], [8.837, 1.728, 7.364], [5.156, 6.067, 6.024], [8.263, 9.516, 8.92], [6.666, 4.734, 7.763], [5.213, 7.354, 9.221], [0.701, 6.445, 15.069], [4.788, 8.552, 5.477], [4.374, 3.075, 15.919], [4.712, 5.839, 9.738], [4.737, 2.256, 7.243], [7.72, 0.53, 11.123], [1.644, 3.34, 8.775], [6.424, 5.077, 6.169], [4.287, 1.482, 15.446], [5.523, 1.168, 14.381], [2.949, 1.15, 14.579], [2.036, 7.151, 15.692], [8.926, 6.031, 8.034], [8.643, 1.626, 8.971], [3.774, 10.405, 6.749], [4.807, 6.387, 12.799], [7.324, 5.428, 11.782], [4.245, 7.67, 7.981], [7.83, 5.786, 5.669], [4.766, 8.528, 10.286], [1.404, 4.589, 6.533], [0.488, 6.662, 13.456], [10.134, 5.838, 12.341], [8.938, 6.659, 6.524], [8.978, 0.225, 6.751], [0.824, 0.523, 13.074], [2.813, 1.052, 8.831], [2.256, 5.113, 10.56], [2.513, 2.375, 9.758], [1.64, 1.856, 11.001], [3.826, 4.794, 10.633], [10.23, 4.224, 12.561], [8.029, 9.513, 7.309], [8.086, 1.93, 19.654], [9.798, 2.057, 22.998], [4.55, 9.89, 21.897], [1.051, 8.451, 23.421], [6.299, 2.055, 22.998], [8.361, 3.334, 18.234], [9.798, 7.306, 22.997], [4.566, 10.143, 19.705], [2.8, 8.774, 21.604], [8.048, 9.893, 21.9], [2.799, 7.303, 22.994], [4.577, 4.968, 19.64], [1.046, 6.011, 23.364], [1.049, 4.64, 21.895], [9.951, 6.081, 19.287], [8.044, 6.013, 23.37], [2.849, 0.745, 19.235], [1.06, 10.463, 19.858], [8.05, 3.205, 23.424], [4.649, 8.428, 15.953], [6.299, 3.526, 21.609], [3.798, 7.343, 18.285], [8.05, 8.454, 23.425], [4.548, 8.452, 23.423], [8.047, 4.643, 21.898], [4.323, 0.703, 16.865], [7.87, 8.941, 17.908], [6.251, 1.132, 19.339], [2.524, 2.344, 18.086], [2.799, 3.523, 21.603], [4.547, 3.202, 23.423], [4.611, 9.22, 17.692], [8.044, 0.764, 23.373], [9.787, 0.804, 21.413], [6.173, 6.57, 11.934], [8.344, 7.062, 18.528], [1.051, 3.202, 23.422], [2.794, 0.799, 21.412], [2.684, 6.059, 19.22], [6.122, 5.527, 17.325], [0.981, 7.234, 18.661], [4.352, 3.386, 18.02], [8.765, 2.969, 16.326], [1.036, 10.036, 15.504], [8.537, 1.876, 13.671], [1.049, 9.89, 21.896], [9.798, 8.778, 21.609], [6.294, 0.803, 21.413], [1.046, 0.761, 23.366], [4.549, 4.641, 21.896], [2.795, 6.049, 21.411], [9.841, 9.664, 17.81], [8.229, 4.867, 14.601], [6.299, 7.303, 22.997], [6.293, 6.052, 21.411], [6.34, 6.194, 19.173], [2.885, 4.891, 17.568], [1.04, 4.843, 19.779], [4.549, 0.76, 23.368], [8.062, 9.95, 19.799], [6.3, 8.776, 21.609], [4.48, 2.126, 19.591], [9.786, 6.053, 21.412], [9.532, 3.384, 14.41], [9.742, 0.623, 19.335], [9.798, 3.527, 21.609], [2.799, 2.054, 22.996], [0.999, 8.722, 16.954], [4.548, 6.01, 23.367], [7.561, 8.284, 16.084], [7.978, 4.856, 19.73], [10.2, 2.303, 18.424], [6.234, 3.948, 14.94], [6.528, 10.446, 17.701], [0.567, 4.851, 15.311], [5.104, 6.103, 14.322], [7.565, 1.137, 15.905], [6.128, 8.104, 18.724], [0.959, 3.506, 17.084], [9.673, 4.92, 17.714], [9.479, 3.117, 10.742], [6.353, 2.813, 18.042], [8.16, 6.224, 16.206], [2.543, 9.652, 17.908], [4.094, 6.404, 16.171], [10.126, 7.294, 15.969], [6.265, 9.487, 14.748], [6.802, 1.807, 12.596]]}, "notes_on_the_results": {"known_limit": "Where our DFT code holds a lanthanide's 4f shell in the core, it uses pslibrary's PAW files with an added f projector. That projector was set by agreement with VASP, so a repeat in VASP isn't wholly independent. "}, "run_times": ["melt and quench of 2 cells with the learned potential PET-MAD, 64 runs (160 atoms): 2,062 to 4,887 s each on 4 vCPUs (AMD EPYC, Intel Xeon).", "r²SCAN relaxation in our DFT code, 120 runs (160 atoms): 135 to 909 s each on 16 vCPUs (AMD EPYC, Intel Xeon).", "HSE06 single point in our DFT code, 3 runs (160 atoms): 547 to 818 s each on 16 vCPUs (AMD EPYC)."]}